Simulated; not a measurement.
{"formula": "SrMg3Ir", "space_group": "P4/nmm", "property": "orbital make-up of the electronic states", "method": {"name": "r²SCAN, with Löwdin's projections of the states", "program": "our DFT code", "known_error": "In our tests on 61 crystals, our DFT code and VASP agreed within 0.05 eV on a centre and 1 point on a share nine times in ten, but another choice of orbitals often changes a share by 10 to 60% of itself, and typically moves a centre by 0.1 eV, or by 0.3 for an early metal's d and 0.7 for a metal's p."}, "notes": ["Our DFT code projects the states on free atoms' orbitals, made orthogonal by Löwdin's method, and our own script averages over energy, so counts and shares are approximate.", "A shell's centre is the mean energy of the middle 80% of its filled states, over all its element's atoms, and its marks are the means around their 10% and 90% points. Its count includes its share of the bonds, so a formally empty shell has one too.", "Energies are from the Fermi level, and states are counted down to −12 eV. A shell may have gaps between its marks, so its centre is a mean and needn't be a level. Weight in a distant band can pull a mark far out, and the centre too.", "Densities of states are of both spins, and are converged to about 5%, except beside narrow peaks and in dips. Those at the Fermi level are averaged over about 0.1 eV, so beside a steep edge they take in its tail.", "The empty d shell of Sr is projected on for the shares, and not for the counts.", "The d shell of Sr is wide enough to take in part of the neighbours' states, so its weight at the Fermi level can be too high.", "These states are calculated without spin–orbit coupling, which would split Ir 5d."], "caution": "Some of these results are doubtful; see the notes after them.", "structure": {"origin_choice": 2, "cell": {"a": 7.123, "c": 5.082}, "sites": [["Sr", "2a", 0.75, 0.25, 0], ["Mg", "2c", 0.25, 0.25, 0.0538], ["Mg", "4e", 0, 0, 0.5], ["Ir", "2c", 0.25, 0.25, 0.5551]], "relaxed_in": "r²SCAN", "starting_structure": "a calculated one from the Open Quantum Materials Database"}, "values": {"filled_shells": {"Ir 5d": {"electrons_per_atom": 8.9, "centre_eV": -2.31, "lower_mark_eV": -2.9, "upper_mark_eV": -1.7}}, "states_at_the_fermi_level_per_eV_per_atom": 0.47, "mean_states_per_eV_per_atom_in_ranges_from_the_fermi_level": {"−1.5 to 0 eV": 0.35, "−0.3 to 0 eV": 0.41, "0 to 0.3 eV": 0.46, "0 to 1.5 eV": 0.45}, "shares_at_the_fermi_level_percent": {"Sr 4d": 37, "Ir 5d": 6, "the rest": 56}, "states_at_the_fermi_level_per_eV_per_atom_of_its_element": {"Sr 4d": 0.87, "Ir 5d": 0.15}}, "ground_state": {"method": "r²SCAN", "program": "our DFT code", "energy_above_hull_meV_per_atom": 39, "magnetic_order": "none"}, "notes_on_the_results": {"notes": ["Within 1.5 eV of the Fermi level the density of states, per eV and atom and averaged over about 0.1 eV, is highest (0.79) at +0.90 eV. It stays above half of that from +0.63 to +1.13 eV. Within 1.5 eV of the Fermi level it is lowest (0.22) at +0.50 eV.", "The rest of the states lies in shells that aren't named, such as most elements' outer s, or in no orbital, as between the atoms. At the Fermi level it is so large that the named shells are a poor description. Most metals' empty p shells aren't projected on, so their neighbours' counts and shares take in part of that weight.", "The remaining notes are on the crystal's structure and ground state.", "The crystal's relaxation moved far from the starting structure."]}, "run_times": {"this_property": ["Our DFT code, r²SCAN single point with density of states, 2 runs (10 atoms, 175 k-points, 1,053-point k-mesh for the density of states): 12 to 13 s each on 16 vCPUs (AMD EPYC).", "Of these, the runs added for the analysis of the shells (methods run: r²SCAN) used 3.5 vCPU-minutes.", "Of these, the runs added for the analysis of the Fermi level (methods run: r²SCAN) used 3.2 vCPU-minutes.", "A calculation may also rest on runs that weren't added for it."]}}